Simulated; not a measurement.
{"formula": "BaLa2Sc2O7", "space_group": "P4_2/mnm", "property": "elastic stiffness", "method": {"name": "r²SCAN, from the stresses under strains of about 1% with the atoms relaxed, at 0 K", "program": "dft", "known_error": "In our tests of r²SCAN on semiconductors and insulators without moments, the bulk modulus was typically 6% from the measured one (167 crystals), and the shear modulus 4%, mostly too high (57)."}, "notes": ["The constants are the independent ones, in Voigt's notation, with x along a and y in the plane of a and b.", "The first three moduli are a polycrystal's, as Hill's means of Reuss's and Voigt's bounds, and they give the sound speeds and the Debye temperature. The hydrostatic bulk modulus is a single crystal's, in the limit of zero pressure. The minimum conductivity is Cahill's estimate of what vibrations alone would carry in the same solid fully disordered, at high temperature, and isn't the crystal's.", "An elastically stable crystal can still have unstable vibrations.", "The remaining notes are on the crystal's structure and ground state.", "The gap in r²SCAN is typically 20 to 30% too narrow, by our tests."], "structure": {"cell": {"a": 5.824, "c": 20.665}, "sites": [["Ba", "4f", 0.2417, 0.2417, 0], ["La", "8j", 0.23, 0.23, 0.1836], ["Sc", "8j", 0.2443, 0.2443, 0.4007], ["O", "4e", 0, 0, 0.0941], ["O", "4e", 0, 0, 0.3759], ["O", "4g", 0.2814, 0.7186, 0], ["O", "8h", 0, 0.5, 0.11], ["O", "8j", 0.305, 0.305, 0.2921]], "relaxed_in": "r²SCAN", "starting_structure": "a calculated one from the Materials Project"}, "values": {"bulk_modulus_GPa": 142, "shear_modulus_GPa": 72.0, "young_modulus_GPa": 185, "poisson_ratio": 0.28, "elastically_stable": true, "elastic_constants_GPa": {"C11": 225, "C12": 89.2, "C13": 104, "C33": 230, "C44": 77.9, "C66": 78.8}, "density_g_per_cm3": 5.85, "hydrostatic_bulk_modulus_GPa": 142, "bulk_modulus_bounds_GPa": [142, 142], "shear_modulus_bounds_GPa": [71.5, 72.4], "universal_anisotropy_index": 0.06, "bulk_over_shear_modulus": 1.97, "young_moduli_along_x_y_z_GPa": [168, 168, 161], "linear_compressibilities_along_x_y_z_per_TPa": [2.49, 2.49, 2.09], "longitudinal_sound_speed_km_per_s": 6.37, "transverse_sound_speed_km_per_s": 3.51, "mean_sound_speed_km_per_s": 3.91, "debye_temperature_K": 476, "minimum_lattice_thermal_conductivity_W_per_m_K": 1.2}, "ground_state": {"method": "r²SCAN", "program": "dft", "energy_above_hull_meV_per_atom": 0, "magnetic_order": "none"}, "run_times": {"this_property": ["r²SCAN relaxation in a fixed cell for the elastic constants, 5 runs (48 atoms, 32 k-points): from 33 s (4 steps) to 58 s (5 steps) on 16 vCPUs (AMD EPYC), summing to 4.3 min."]}}